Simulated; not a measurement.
{"formula": "Ba2SrUO6", "space_group": "R-3", "property": "spin–orbit splittings at the band edges", "method": {"name": "r²SCAN with spin–orbit coupling", "program": "dft", "known_error": "In our tests on 11 semiconductors with no atom heavier than tellurium, r²SCAN's split-off energies were typically 5% under the measured ones (in Carrier and Wei, arXiv:cond-mat/0403409), while its gaps are usually too narrow, and its spin splittings have had only one test against measurement (Sakano et al., arXiv:1205.3005)."}, "notes": ["The bands, and so the gap, were made self-consistent with spin–orbit coupling, with no atom moved.", "The crystal has an inversion, which with time reversal keeps every level twofold, so no band's spins are split.", "Coordinates of k are in the reciprocal axes of the conventional cell.", "The remaining notes are on the crystal's structure and ground state.", "A real form can lie above another if it is made at high pressure or temperature. DFT can also misrank two forms, as r²SCAN puts rutile above anatase, and hcp Co above bcc.", "Where empty 5f levels set the gap, that in r²SCAN can be far narrower than a hybrid functional's, and we haven't tested it against measurement.", "With spin–orbit coupling a gap in r²SCAN is usually too narrow, so it needn't be nearer the real one than the gap without."], "caution": "The crystal's structure or ground state is in some doubt; see the notes after the results.", "values": {"r²SCAN_gap_without_the_coupling_eV": 2.53, "r²SCAN_gap_with_the_coupling_eV": 2.21, "valence_top_at": "Γ", "conduction_bottom_at": "zone-boundary point k = (0, 0, 1.5)", "valence_spin_splitting_meV": 0, "valence_spin_splitting_coefficient_α_eV_Å": 0, "conduction_spin_splitting_meV": 0, "conduction_spin_splitting_coefficient_α_eV_Å": 0}, "structure": {"cell": {"a": 6.331, "c": 15.067}, "sites": [["Ba", "6c", 0, 0, 0.2539], ["Sr", "3a", 0, 0, 0], ["U", "3b", 0, 0, 0.5], ["O", "18f", 0.0352, 0.4366, 0.246]], "relaxed_in": "r²SCAN", "starting_structure": "a calculated one from the Materials Project"}, "ground_state": {"method": "r²SCAN", "program": "dft", "energy_above_hull_meV_per_atom": 7, "magnetic_order": "none"}, "notes_on_the_results": {"notes": ["Without the coupling, the valence edge at the zone-boundary point k = (0, 0.5, 1) has three levels within 316 meV. With it, the second pair of levels there lies 189 meV lower than the first, and the third 616 meV lower. The closest fit to one threefold level has a split-off energy of 473 meV. That doesn't count as a value, since levels so far apart may be unrelated, and fit by chance.", "Without the coupling, the conduction edge isn't a threefold level that lies clear of the other bands, so it gets no split-off energy.", "The remaining notes are on the crystal's structure and ground state.", "The crystal lies 7 meV per atom above another structure of this formula, one from the Materials Project in space group P2_1/c."]}, "run_times": {"this_property": ["r²SCAN+SOC single point with band energies (10 atoms, 4×4×4 k-mesh, with a search for the band edges over many further k-points): 86 s on 16 vCPUs (AMD EPYC)."]}}